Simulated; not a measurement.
{"formula": "Rb4CuAgAs2", "space_group": "C2/m", "property": "spin–orbit splittings at the band edges", "method": {"name": "r²SCAN with spin–orbit coupling", "program": "dft", "known_error": "In our tests on 11 semiconductors with no atom heavier than tellurium, r²SCAN's split-off energies were typically 5% under the measured ones (in Carrier and Wei, arXiv:cond-mat/0403409), while its gaps are usually too narrow, and its spin splittings have had only one test against measurement (Sakano et al., arXiv:1205.3005)."}, "notes": ["The bands, and so the gap, were made self-consistent with spin–orbit coupling, with no atom moved.", "The crystal has an inversion, which with time reversal keeps every level twofold, so no band's spins are split.", "Coordinates of k are in the reciprocal axes of the conventional cell.", "The remaining notes are on the crystal's structure and ground state.", "The gap in r²SCAN+rVV10 is typically 20 to 30% too narrow, by our tests."], "values": {"r²SCAN_gap_without_the_coupling_eV": 1.42, "r²SCAN_gap_with_the_coupling_eV": 1.4, "valence_top_at": "Γ", "conduction_bottom_at": "near k = (0.04, 0, 0.01)", "valence_spin_splitting_meV": 0, "valence_spin_splitting_coefficient_α_eV_Å": 0, "conduction_spin_splitting_meV": 0, "conduction_spin_splitting_coefficient_α_eV_Å": 0}, "structure": {"cell": {"a": 7.852, "b": 10.428, "c": 6.079, "beta": 91.76}, "sites": [["Rb", "8j", 0.144, 0.3305, 0.251], ["Cu", "2a", 0, 0, 0], ["Ag", "2c", 0, 0, 0.5], ["As", "4i", 0.2406, 0, 0.2333]], "relaxed_in": "r²SCAN+rVV10", "starting_structure": "a calculated one from the Open Quantum Materials Database"}, "ground_state": {"method": "r²SCAN+rVV10", "program": "dft", "energy_above_hull_meV_per_atom": 1, "magnetic_order": "none"}, "notes_on_the_results": {"notes": ["Without the coupling, neither edge is a threefold level that lies clear of the other bands, so no split-off energy is given."]}, "run_times": {"this_property": ["r²SCAN single point, 2 runs (8 atoms): 8 s (150 k-points) and 14 s (36 k-points) on 4 vCPUs.", "r²SCAN single point with band energies, 2 runs (8 atoms, 36 k-points): 11 s (bands at 100 k-points) and 11 s (bands at 5 k-points) on 4 vCPUs.", "r²SCAN+SOC single point with band energies (8 atoms, 36 k-points, with a search for the band edges over many further k-points): 9 s on 16 vCPUs (Intel Xeon).", "Together these used 5.3 vCPU-minutes."]}}